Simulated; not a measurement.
{"formula": "Ba2CuOsO6", "space_group": "I4/mmm", "property": "relaxed structure and formation energy", "method": {"name": "r²SCAN", "program": "dft", "known_error": "On oxides and halides in our tests, it missed measured formation enthalpies by 0.07 eV per atom and volumes by 1% on average. Its competing phases and elements may have used any of our builds. Put on one zero, their energies agreed within 0.13 meV per atom in nine of ten, but about one magnetic run in fifty ended in another state."}, "notes": ["The values with spin–orbit coupling rest on a further run, with no atom moved and the spins started along c. All the others leave it out.", "The hull is built from a list of measured and predicted phases of these elements, in the same method. Most of those were relaxed by a learned potential and then loosely by DFT, which in a few left the potential's cell as it was.", "In our tests the cohesive energies of 22 transition metals missed by 0.4 eV per atom on average, and a compound carries its elements' errors in proportion.", "The states at the Fermi level are averaged over about 0.1 eV.", "A label such as O1 counts that element's sites, in the structure's order.", "The formation energy is relative to bcc Ba, fcc Cu, hcp Os and O₂ molecules.", "r²SCAN binds monovalent Cu in oxides too weakly against divalent Cu and the metal, by about 0.1 eV for each Cu atom in our test against measurement. So it makes Cu₂O unstable against CuO and Cu, though the real one is stable.", "Without a U, r²SCAN can turn an insulating oxide or halide with moments into a metal.", "The magnetic orders were compared without spin–orbit coupling, which is strong on Os, and can change which is lowest.", "r²SCAN can give a metal moments that are too large, or that the real one lacks, and can choose the wrong order."], "values": {"formation_energy_eV_per_atom": -1.945, "energy_above_hull_meV_per_atom": 16, "cohesive_energy_eV_per_atom": 5.26, "band_gap_eV": 0.0, "states_at_fermi_level_per_eV_per_atom": 0.6, "unenhanced_sommerfeld_coefficient_mJ_per_K2_per_mol_of_atoms": 1.43, "density_g_per_cm3": 7.78, "volume_Å3_per_atom": 13.33, "magnetic_order": "ferromagnetic", "kind_of_order_is_decided_in_this_method": true, "net_moment_μB_per_formula_unit": 2.57, "formation_energy_with_spin_orbit_eV_per_atom": -1.951, "band_gap_with_spin_orbit_eV": 0.0, "states_at_fermi_level_with_spin_orbit_per_eV_per_atom": 0.51, "dimensions_of_bonding": 3, "is_polar": false, "nearest_neighbours_Å": {"Os–O": 1.9, "Cu–O": 2.01, "Ba–O": 2.8}, "neighbours": {"Ba": "12 O (4 at 2.80 and 8 at 2.91 Å) [BaO₁₂ cuboctahedron]", "Cu": "6 O (4 at 2.01 and 2 at 2.39 Å) [CuO₆ octahedron, uneven bonds]", "Os": "6 O (2 at 1.90 and 4 at 1.93 Å) [OsO₆ octahedron]", "O1": "1 Os at 1.90 Å, 1 Cu at 2.39 Å (Os–O–Cu 180°) and 4 Ba at 2.80 Å", "O2": "1 Os at 1.93 Å, 1 Cu at 2.01 Å (Os–O–Cu 180°) and 4 Ba at 2.91 Å"}, "shortest_distances_of_other_pairs_Å": {"Ba–Cu": 3.52, "Ba–Os": 3.52, "Ba–Ba": 3.94, "Cu–Os": 3.94}, "lowest_mixture_of_other_formulas": [{"formula": "Ba2OsO5", "space_group": "Pnma", "share_of_atoms": 0.8, "formation_energy_eV_per_atom": -2.258, "structure_is_by_analogy": true}, {"formula": "CuO", "space_group": "C2/c", "share_of_atoms": 0.2, "formation_energy_eV_per_atom": -0.771, "structure_is_from": "the Materials Project"}], "energy_above_that_mixture_meV_per_atom": 16}, "structure": {"cell": {"a": 5.57, "c": 8.592}, "sites": [["Ba", "4d", 0, 0.5, 0.25], ["Cu", "2a", 0, 0, 0], ["Os", "2b", 0, 0, 0.5], ["O", "4e", 0, 0, 0.2785], ["O", "8h", 0.2548, 0.2548, 0]], "relaxed_in": "r²SCAN", "before_relaxation": {"source": "a calculated one from the Materials Project", "space_group": "I4/m", "cell": {"a": 5.743, "c": 8.776}, "sites": [["Ba", "4d", 0, 0.5, 0.25], ["Cu", "2a", 0, 0, 0], ["Os", "2b", 0, 0, 0.5], ["O", "4e", 0, 0, 0.2784], ["O", "8h", 0.2457, 0.2787, 0]]}}, "notes_on_the_results": {"notes": ["DFT reaches this structure both by itself and after a learned potential has taken the relaxation's first steps. No distortion of lower symmetry was looked for, except any that an order of spins or orbitals brings, so the crystal may be unstable against one.", "The crystal's relaxation began in space group I4/m with 10 atoms in the primitive cell, and ended within 0.03 Å of the higher symmetry of space group I4/mmm.", "Through its 12 O, Ba shares faces with 6 Ba, 4 Cu and 4 Os, and corners with 12 Ba. Through its 6 O, Cu shares faces with 8 Ba, and corners with 6 Os. Through its 6 O, Os shares faces with 8 Ba, and corners with 6 Cu.", "No other structure of this formula was found to lie lower."]}, "run_times": {"relaxation_and_ground_state": ["r²SCAN single point, 12 runs (10 atoms): from 12 s (4×4×4 k-mesh, spin-polarised) to 26 s (128 k-points, spin-polarised, light settings) on 4 vCPUs (AMD EPYC), summing to 3.5 min.", "r²SCAN single point, 8 runs (spin-polarised): from 10 s (20 atoms, 100 k-points, light settings) to 2.1 min (20 atoms, 512 k-points) on 16 vCPUs (AMD EPYC), summing to 5.4 min.", "r²SCAN relaxation, 9 runs: from 14 s (10 atoms, 300 k-points, 7 steps) to 4.8 min (20 atoms, 168 k-points, spin-polarised, 13 steps) on 16 vCPUs (AMD EPYC), summing to 10 min.", "r²SCAN single point with band energies, 2 runs (10 atoms, 1,024 k-points, spin-polarised): 24 s (bands at 5 k-points) and 31 s (bands at 242 k-points) on 16 vCPUs (AMD EPYC).", "r²SCAN single point with density of states (10 atoms, 128 k-points, 1,024-point k-mesh for the density of states, spin-polarised): 14 s on 16 vCPUs (AMD EPYC).", "r²SCAN+SOC single point with density of states (10 atoms, 128 k-points, 1,024-point k-mesh for the density of states): 1.7 min on 16 vCPUs (AMD EPYC).", "Together these used 5.2 vCPU-hours."]}}